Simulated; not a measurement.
{"formula": "Ba2SnS3F2", "space_group": "Pnma", "property": "electronic permittivity and Born charges", "method": {"name": "HSE06 perturbation theory, with the ions held, on the structure from r²SCAN", "program": "dft", "known_error": "In our tests of HSE06 on 19 crystals without moments, the electronic permittivity was typically 2% from the measured one, and at worst 35% too low."}, "notes": ["Those differ slightly, which adds to the error of any difference between the runs, and can by itself fail a check.", "The indices and the reflectance, at normal incidence, hold well below the gap and above the vibrations, and the polarisability is by Clausius and Mossotti's relation. A single permittivity is a mean over directions, and the single index and the reflectance follow from the mean electronic permittivity. The principal indices are listed lowest first, and the birefringence is their spread.", "Tensors have x along a and y in the plane of a and b, and a Born tensor is that of the atom at its site's listed position, with a row for each direction of the field. An element's sites are numbered in the structure's order.", "The structure's stability wasn't tested in HSE06.", "The values leave out spin–orbit coupling.", "The remaining notes are on the crystal's structure and ground state.", "The gap in r²SCAN is typically 20 to 30% too narrow, by our tests."], "caution": "Some of these results are doubtful; see the notes after them.", "values": {"electronic_permittivity": 3.94, "refractive_index": 1.98, "principal_refractive_indices": [1.941, 1.967, 2.041], "birefringence": 0.1, "reflectance_below_the_gap": 0.109, "electronic_polarisability_Å3_per_formula_unit": 22.7, "electronic_permittivity_tensor": [[4.17, 0, 0], [0, 3.87, 0], [0, 0, 3.77]], "born_charges_e": [{"site": "Ba", "mean": 2.86, "tensor": [[2.68, -0.12, 0.02], [0.01, 3.21, 0.06], [-0.01, -0.16, 2.69]]}, {"site": "Sn", "mean": 2.74, "tensor": [[3.37, 0, -0.74], [0, 2.39, 0], [0.3, 0, 2.47]]}, {"site": "S1", "mean": -1.68, "tensor": [[-2.3, 0, 0.5], [0, -1.13, 0], [0.53, 0, -1.61]]}, {"site": "S2", "mean": -1.74, "tensor": [[-1.81, 0.18, -0.03], [0.17, -1.73, -0.19], [0.13, -0.46, -1.69]]}, {"site": "F", "mean": -1.65, "tensor": [[-1.41, 0, -0.01], [0, -2.1, 0], [-0.06, 0.01, -1.43]]}]}, "structure": {"cell": {"a": 6.255, "b": 19.333, "c": 6.361}, "sites": [["Ba", "8d", 0.247, 0.076, -0.0025], ["Sn", "4c", 0.3431, 0.25, 0.5838], ["S", "4c", 0.2368, 0.25, 0.9584], ["S", "8d", 0.2568, 0.6373, -0.0159], ["F", "8d", 0.0009, 0.4993, 0.2528]], "relaxed_in": "r²SCAN", "starting_structure": "a measured one from the Crystallography Open Database"}, "ground_state": {"method": "r²SCAN", "program": "dft", "energy_above_hull_meV_per_atom": 0, "magnetic_order": "none"}, "notes_on_the_results": {"notes": ["The field's k-mesh was a little too coarse. So HSE06's response is corrected by two thirds of the change that r²SCAN shows from that mesh to a converged one, since HSE06's electronic permittivity changed by about that share in our tests. Uncorrected, the mean electronic permittivity is 3.92."]}, "run_times": {"this_property": ["HSE06 single point (32 atoms, 9 k-points): 30 s on 16 vCPUs (AMD EPYC).", "HSE06 DFPT permittivity and Born charges with their ground state (32 atoms, 9 k-points): 27 min on 32 vCPUs (AMD EPYC).", "r²SCAN DFPT permittivity and Born charges with their ground state (32 atoms, 9 k-points): 3.7 min on 16 vCPUs (AMD EPYC).", "r²SCAN DFPT permittivity and Born charges with their ground state (32 atoms, 18 k-points, further k-points of its own for the field's response): 1.8 min on 16 vCPUs (Intel Xeon).", "Together these used 16 vCPU-hours."]}}